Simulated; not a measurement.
{"formula": "Li2Mn(SO4)2", "space_group": "P2_1/c", "property": "lattice thermal conductivity", "of": {"temperature_K": 300}, "method": {"name": "the phonons' Boltzmann equation with three-phonon, four-phonon and isotope scattering but none by spins, and wave-like tunnelling between branches, on forces from r²SCAN+U", "program": "The DFT code, and phono3py 4.13, with our own scripts for the force constants, the four-phonon rates and the isotopes' scattering", "known_error": "In our test of r²SCAN near 300 K on 44 crystals that are bonded in three dimensions, it lay typically 13% above single crystals' measured values and 50% above polycrystals', and one in ten was off by a factor of 2. None of those was a metal or a magnet, or held hydrogen. Our first tests had four-phonon rates from the quartic constants alone. With this record's method, on r²SCAN's or r²SCAN+rVV10's forces from the DFT code, 68 crystals' conductivities near 300 K lay a median of 12% above their measured values, and missed them by a factor of 1.3 on average. Most of those have no molecular ion."}, "notes": ["The crystal is taken as perfectly ordered, and any mixing of its elements on one kind of site, as in a solid solution, would usually lower the conductivity, and greatly if their masses differ widely.", "The conductivity is a mean over directions, for the perfect lattice as it is at 0 K, whether or not that survives to this temperature.", "The force constants were fitted to the forces in 70 randomly displaced supercells, with Born charges found by perturbation theory with PBEsol+U, on the crystal as relaxed in that, with a U of 3.9 eV on Mn.", "The forces are those of the antiferromagnetic state that was calculated, at 0 K. Heat that the spins carry is left out, and so is their scattering of phonons. That scattering would lower the lattice's part, above all where the spins are disordered. In our test at 300 K, MnF₂, MnO and MnTe, and NiO and Fe₂O₃ with a U, came out at 0.7 to 1.4 times their measured conductivities, but Cr₂O₃ at 3.4 times.", "The strongest bonds set the cubic forces' share, which says little of a loosely held atom.", "The carriers' medians are weighted by the heat that each mode carries, and that of the free path needn't be the product of the other two. These medians follow whichever modes still carry the heat, so more scattering can raise them.", "Branches are counted from the lowest at each wavevector.", "The phonons' mesh has 225 wavevectors, and a listed mode's share of the heat is that of all its equivalent wavevectors together. The modes nearest Γ also stand for the longer waves that the mesh misses, so their shares, and those of the lowest frequencies, depend on the mesh.", "Tunnelling between branches is in the conductivity, and is left out of the shares of the heat and of the medians.", "An element's sites are numbered in the order in which the structure lists them.", "The heat capacity and the diffusivity too are the vibrations' alone.", "Wavevectors q are in the reciprocal axes of the conventional cell.", "The remaining notes are on the crystal's structure and ground state.", "In our tests on oxides of divalent Mn or Ni, the gap in r²SCAN with a U was mostly too narrow, by up to 1.8 eV.", "r²SCAN+U can choose the wrong magnetic order, or give one to a crystal that really has none."], "values": {"conductivity_W_per_m_K": 2.6, "conductivity_by_axis_W_per_m_K": {"a": 2.9, "b": 2.3, "c": 2.7}, "principal_conductivities_W_per_m_K": [2.3, 2.6, 2.9], "isotopically_pure_conductivity_W_per_m_K": 2.6, "conductivity_in_100_nm_grains_W_per_m_K": 2.2, "conductivity_by_axis_within_one_100_nm_grain_W_per_m_K": {"a": 2.5, "b": 1.9, "c": 2.2}, "frequency_below_which_heat_is_carried_in_100_nm_grains_cm-1": {"50%": 66, "90%": 160}, "percent_of_heat_by_the_lowest_three_branches_in_100_nm_grains": 65, "lattice_thermal_diffusivity_mm2_per_s": 1.2, "isochoric_heat_capacity_MJ_per_m3_K": 2.24, "heat_carriers": {"median_free_path_nm": 14, "median_speed_km_per_s": 2.7, "median_lifetime_ps": 4.7, "percent_of_heat_capacity_that_carries_half_the_heat": 1.1}, "frequency_below_which_heat_is_carried_cm-1": {"50%": 60, "90%": 147}, "percent_of_heat_by_frequency_cm-1": {"0 to 40": 25, "40 to 60": 25, "60 to 80": 20, "80 to 100": 8, "100 to 120": 7, "120 to 140": 4, "140 to 160": 3, "160 to 180": 2, "180 to 200": 2, "over 200": 4}, "percent_of_heat_by_branch": {"1": 27, "2": 25, "3": 19, "4": 6, "5": 2, "6": 2, "7 to 78": 18}, "modes_that_carry_the_most_heat": [{"branch": 1, "at": "q = (1/9, 0, −1/5)", "equivalent_wavevectors": 2, "frequency_cm-1": 26, "speed_km_per_s": 2.8, "lifetime_ps": 36, "percent_of_heat": 2.6}, {"branch": 3, "at": "q = (0, 1/5, 0)", "equivalent_wavevectors": 2, "frequency_cm-1": 41, "speed_km_per_s": 5.0, "lifetime_ps": 10, "percent_of_heat": 2.5}, {"branch": 3, "at": "q = (1/9, 1/5, −1/5)", "equivalent_wavevectors": 4, "frequency_cm-1": 63, "speed_km_per_s": 5.0, "lifetime_ps": 5.8, "percent_of_heat": 2.3}, {"branch": 2, "at": "q = (1/9, 0, −1/5)", "equivalent_wavevectors": 2, "frequency_cm-1": 28, "speed_km_per_s": 3.3, "lifetime_ps": 22, "percent_of_heat": 2.2}, {"branch": 3, "at": "q = (1/9, 0, −1/5)", "equivalent_wavevectors": 2, "frequency_cm-1": 46, "speed_km_per_s": 5.2, "lifetime_ps": 8.9, "percent_of_heat": 2.2}, {"branch": 3, "at": "q = (0, 0, 1/5)", "equivalent_wavevectors": 2, "frequency_cm-1": 43, "speed_km_per_s": 4.7, "lifetime_ps": 10, "percent_of_heat": 2.2}, {"branch": 1, "at": "q = (1/9, 1/5, 0)", "equivalent_wavevectors": 4, "frequency_cm-1": 33, "speed_km_per_s": 3.0, "lifetime_ps": 15, "percent_of_heat": 2.2}, {"branch": 1, "at": "q = (0, 1/5, 0)", "equivalent_wavevectors": 2, "frequency_cm-1": 22, "speed_km_per_s": 2.7, "lifetime_ps": 30, "percent_of_heat": 2.0}], "heat_capacity_weighted_anharmonic_linewidth_percent_of_frequency": 2.9, "cubic_forces_at_classical_thermal_displacements_percent_of_harmonic": 14, "four_phonon_percent_of_heat_carrying_phonons_scattering": 14, "tunnelling_percent_of_conductivity": 14}, "structure": {"cell": {"a": 4.991, "b": 8.321, "c": 8.852, "beta": 121.07}, "sites": [["Li", "4e", 0.0181, 0.1305, 0.6047], ["Mn", "2a", 0, 0, 0], ["S", "4e", 0.3315, 0.6976, 0.2984], ["O", "4e", 0.1768, 0.5857, 0.1494], ["O", "4e", 0.1914, 0.6392, 0.7456], ["O", "4e", 0.2886, 0.6467, 0.4449], ["O", "4e", 0.3295, 0.2037, 0.1372]], "relaxed_in": "r²SCAN+U (U = 1.7 eV on Mn)", "starting_structure": "a calculated one from the Materials Project"}, "ground_state": {"method": "r²SCAN+U", "program": "dft", "energy_above_hull_meV_per_atom": 0, "magnetic_order": "antiferromagnetic"}, "notes_on_the_results": {"notes": ["The isotopes' scattering is by Tamura's formula, with each atom's density of modes from our own sum over 12,820 wavevectors, in place of phono3py's widths.", "The four-phonon rates are our own sum of the golden rule. Beside the quartic constants, their amplitude has the cubic ones in second order, which cancel much of the quartic term where stiff bonds swing.", "Resonances, which the three-phonon rates already count, are subtracted from the four-phonon ones, and a rate that then falls below zero is set to zero.", "The direction of the lowest principal value lies along b.", "The conductivity would be 15% higher without four-phonon scattering, and unchanged in the relaxation-time approximation.", "Our own correction for the longest sound waves, which phono3py's mesh samples poorly, gives 14% of the conductivity.", "The grains' walls are taken to scatter every phonon. The conductivity in grains includes 0.37 W/(m K) of tunnelling, which was calculated again with the walls' scattering added to the modes' widths. The values by axis within one grain include tunnelling.", "Tunnelling isn't calculated again for the mean values without four-phonon scattering and with one isotope of each element, but is held at 0.37 W/(m K).", "By the fitted force constants, the lowest optical mode at Γ is 65 cm⁻¹, with 61% of its kinetic energy on O (33% on O3 and 21% on O4), 24% on Mn and 14% on S; and the lowest mode of the waves that double the cell, at q = (1/2, 0, 0), is 47 cm⁻¹, moving the atoms mostly along c, with 59% of its kinetic energy on O (25% on O1 and 21% on O3), 23% on S and 12% on Mn. A mode can be low because its atoms are heavy, so these shares needn't show which atom is held most loosely.", "A separate calculation of its harmonic spectrum, by frozen waves, found no imaginary mode at its own wavevectors."]}, "run_times": {"this_property": ["Drawing of randomly displaced supercells: 3 s on 4 vCPUs (AMD EPYC).", "r²SCAN+U single point, 74 runs (spin-polarised): from 8 s (78 atoms, 4 k-points) to 52 s (130 atoms, 2×2×2 k-mesh) on 16 vCPUs (AMD EPYC), summing to 24 min.", "PBEsol+U single point, 2 runs (26 atoms, spin-polarised): 9 s (36 k-points) and 18 s (144 k-points) on 16 vCPUs (AMD EPYC).", "PBEsol+U relaxation (26 atoms, 36 k-points, spin-polarised, 6 steps): 17 s on 16 vCPUs (AMD EPYC).", "PBEsol+U single point with band energies, 3 runs (26 atoms, 144 k-points, spin-polarised): from 20 s (bands at 17 k-points) to 44 s (bands at 130 k-points) on 16 vCPUs (AMD EPYC), summing to 98 s.", "PBEsol+U DFPT permittivity and Born charges with their ground state (26 atoms, 36 k-points, further k-points of its own for the field's response, spin-polarised): 42 s on 16 vCPUs (AMD EPYC).", "phono3py and our own script, phonon Boltzmann transport with three-phonon scattering and randomly sampled four-phonon processes, after a fit of force constants to given forces (26 atoms, 225 three-phonon q-points): 14 min on 16 vCPUs (AMD EPYC).", "Together these used 11 vCPU-hours."]}}